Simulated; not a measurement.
{"formula": "Ca6RhAu5", "space_group": "Immm", "property": "electric field gradients and quadrupole couplings", "method": {"name": "r²SCAN", "program": "dft", "known_error": "In our tests on 74 crystals, 83 quadrupole couplings of various elements lay typically 10% from the measured ones, and within 25% four times in five, though small ones can be far off."}, "notes": ["Spin–orbit coupling is left out, which can move the gradients at and beside Au. In our tests it moved some heavy elements' by next to nothing, and Bi's in Bi₂Se₃ by over half."], "caution": "Some of these results are doubtful; see the notes after them.", "structure": {"cell": {"a": 5.035, "b": 7.207, "c": 15.08}, "sites": [["Ca", "4g", 0, 0.2405, 0], ["Ca", "8l", 0, 0.2551, 0.337], ["Rh", "2b", 0, 0.5, 0.5], ["Au", "2c", 0.5, 0.5, 0], ["Au", "4i", 0, 0, 0.1663], ["Au", "4j", 0.5, 0, 0.3335]], "relaxed_in": "r²SCAN", "starting_structure": "a calculated one from the Alexandria database"}, "values": {"sites": null}, "ground_state": {"method": "r²SCAN", "program": "dft", "energy_above_hull_meV_per_atom": 45, "magnetic_order": "none"}, "notes_on_the_results": {"notes": ["The gradients are for atoms at rest. Vzz is the tensor's principal value of largest size, in 10²¹ V/m², and η its asymmetry. C_Q is the size of eQVzz/h, for ¹⁹⁷Au, which has spin 3/2 and Q = +547 mb (Stone, IAEA, INDC(NDS)-0833, 2021). A site's number counts its element's sites in the structure's order. None is given as a value, since a gradient at Au didn't settle.", "At Au1, Vzz = −6.89 along b and η = 0.53, so ¹⁹⁷Au has C_Q = 91.1 MHz and its NQR line at 47.6 MHz. A coarser mesh of k-points changes it by 11%.", "The gradient at Au2 didn't settle, since its Vzz of about +3.07 changes by 1.60 on a coarser mesh of k-points.", "The gradient at Au3 didn't settle, since its Vzz of about −2.71 changes by 1.39 on a coarser mesh of k-points.", "By Löwdin's projections, Au1's d orbitals hold 9.71 electrons, and dxy + dx²−y² − (dxz + dyz)/2 − dz² is +0.01, with z along the axis of Vzz. These counts move charge from anions to cations, so they compare only between sites with like neighbours, and to about 0.03 electron. A positive imbalance makes Vzz more positive, but uneven p orbitals, which aren't counted, often outweigh it.", "Vzz at other sites: Ca1 +0.42, Ca2 −0.61, Rh −0.38. Vzz at Rh is unsure, since it changes much with the k-points.", "At another element's site that isn't called unsure, a coarser mesh of k-points may change the gradient by up to a quarter, or by 0.04 × 10²¹ V/m² where it is small."]}, "run_times": {"this_property": ["r²SCAN single point with electric field gradients, 2 runs (12 atoms, 800 eV cutoff): 21 s (320 k-points) and 42 s (648 k-points) on 16 vCPUs (AMD EPYC).", "r²SCAN single point (12 atoms, 320 k-points): 15 s on 16 vCPUs (AMD EPYC).", "Together these used 21 vCPU-minutes."]}}